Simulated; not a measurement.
{"material": "amorphous SiO₂/largely crystalline HfO₂ with an oxide layer of 50% In and 50% Sr", "family": "dipole layers between amorphous silica and largely crystalline hafnia", "design": {"dopant": "Sr", "codopant": "In", "share": 50}, "added_cations_1e14_per_cm2": {"In": 3.63, "Sr": 3.63}, "method": "Learned potentials made this structure. NEP89 quenched the two films, and PET-MAD relaxed them, and then, with every mass set to 25 u, melted the middle of the stack at 5000 K, held it at 3200 K for 4.5 ps, cooled it to 1400 K in 9 ps and then to 100 K, and relaxed it. r²SCAN at 500 eV (PAW, Γ point, dipole correction) then relaxed it for up to 12 steps, towards 0.12 eV/Å. Atoms tagged 0 stayed where the potentials put them, and those tagged 2 moved as one body. The undoped stacks' and crystalline oxides' values were calculated beforehand in the DFT code, with the same PAW files. A threshold shift is the vacuum step of a blank, which is the same stack with a layer of HfO₂, less this stack's.", "check_against_measurements": "This method missed its check: for six elements, differences between mean shifts were 0.32 V off, where 0.25 was allowed and predicting no change gives 0.44. That supports a large change's direction, and not its size. The other quantities are unchecked. No measured shift was compared for In. Measured with Sr alone, in other stacks: the most negative of five caps of unknown dose (Kirsch et al., Applied Physics Letters, 2008), whose shifts were 0.25 to 0.6 V in size (Sivasubramani et al., VLSI Symposium 2007).", "limits": "There is no silicon channel, gate metal or fixed charge, and the layer was put at the interface by hand. The potentials have no explicit long-range electrostatics. PET-MAD's energies favour large dipoles more than r²SCAN's do, so it probably exaggerates differences between layers. The slab's free faces can set its gap. The melt's height is fixed by an assumed volume for each oxide, which the added thickness mostly repeats.", "note": "This is one small glass. Its step scatters from glass to glass by 0.6 to 1.2 V, depending on the layer, so only the mean of many is a prediction. A state's shares are as the DFT code divides it among the atoms, and another division would give other shares.", "zero_of_the_shifts": "The blank only adds HfO₂ to HfO₂, which should shift nothing, yet its vacuum step lies 0.26 ± 0.05 V from that of the stack with no layer, for an unknown cause. So the zero of these shifts is unsure by about that much, and those from the blank were mostly more negative than the measured ones.", "threshold_shift_of_all_cells_V": {"mean": -0.814, "standard_error": 0.07, "cells": 127, "mean_from_the_stack_with_no_layer": -0.549}, "r2SCAN": {"vacuum_step_hafnia_less_silica_eV": 0.059, "slab_gap_eV": 3.368, "highest_filled_state_shares": {"O": 0.94, "Si": 0.0, "Hf": 0.04, "Sr": 0.01, "In": 0.01}, "lowest_empty_state_shares": {"O": 0.58, "Si": 0.03, "Hf": 0.06, "Sr": 0.04, "In": 0.29}, "threshold_shift_V": -1.455, "largest_force_left_eV_per_angstrom": 0.149, "dopants": {"In": {"effective_coordination_number": 4.69, "oxygen_bond_angstrom": 2.101, "share_of_its_oxygens_on_Si": 0.24, "share_of_its_oxygens_on_Hf": 0.71}, "Sr": {"effective_coordination_number": 5.29, "oxygen_bond_angstrom": 2.557, "share_of_its_oxygens_on_Si": 0.53, "share_of_its_oxygens_on_Hf": 0.53}}, "Si_O_Si_bridges": 44, "oxygens_on_one_Si": 8, "O_O_bonds": 0}, "structure_from_the_learned_potentials": {"cell_angstrom": [10.5, 10.5, 29.0], "elements": "O O Si O Si O O O O O Si Si O O O O O O O Si O O Si O O O O O Si O O O O Si O Si O Si O O Si O O O Si O O O Si O Si Si Si Si Si O O O O O O O O O Si Si Si Si O Si O Si O O O Hf O O O O O O O Hf Hf O O O O O Hf Hf O O O O O O Hf Hf O O Hf O Hf O O Hf Hf O Hf Hf O O Hf O Hf O O Hf O O O O O O Hf O Hf O O Hf O O O Hf O Hf Hf O O Hf Hf O O O O O Sr In O Sr O In Sr O O In Sr In O O", "tags": "111011001000011111000100110010101011101010011011010000000011000001111111212212121112222111212211112111111221122112221222212122221122111211222112111111111111111111", "positions_angstrom": [[5.039, 0.144, 14.564], [10.214, 4.664, 9.499], [1.361, 0.73, 9.327], [2.556, 7.418, 8.698], [2.474, 1.79, 12.017], [9.134, 1.706, 13.455], [2.048, 0.667, 7.871], [3.734, 3.728, 5.937], [1.253, 9.648, 9.836], [0.396, 8.59, 7.653], [4.088, 7.032, 8.347], [5.14, 9.681, 6.818], [4.251, 5.845, 7.26], [6.524, 1.941, 13.071], [5.624, 10.309, 12.003], [8.106, 3.923, 12.421], [0.197, 7.32, 9.915], [2.229, 3.426, 11.997], [7.866, 5.01, 7.548], [4.957, 4.532, 6.621], [5.914, 10.472, 8.02], [8.291, 10.458, 9.182], [1.022, 4.642, 8.511], [4.654, 8.32, 7.557], [3.994, 1.674, 12.554], [6.614, 8.802, 10.224], [7.579, 8.41, 7.849], [7.849, 2.363, 8.287], [7.993, 2.3, 12.519], [9.134, 9.117, 5.776], [8.342, 1.76, 10.98], [1.551, 3.405, 7.599], [7.186, 4.209, 9.923], [1.189, 8.236, 9.001], [7.646, 8.732, 12.787], [10.194, 5.925, 10.575], [5.13, 7.782, 12.111], [7.139, 3.821, 8.367], [3.497, 5.749, 11.767], [9.204, 5.132, 5.405], [2.199, 4.845, 11.277], [6.347, 9.361, 5.743], [3.873, 10.435, 6.145], [2.231, 4.85, 9.621], [6.351, 8.904, 11.84], [7.524, 7.031, 5.662], [6.121, 5.522, 11.794], [10.361, 1.436, 9.297], [2.306, 0.413, 6.287], [2.315, 1.458, 10.387], [7.704, 5.474, 5.999], [7.001, 9.549, 8.843], [0.225, 5.644, 5.793], [2.143, 3.384, 6.057], [7.676, 8.526, 6.223], [5.615, 3.677, 7.838], [6.231, 4.824, 5.593], [2.024, 1.841, 5.554], [4.895, 6.625, 9.672], [9.865, 9.805, 14.791], [0.423, 7.21, 5.337], [0.58, 5.734, 7.386], [1.295, 9.807, 5.621], [1.266, 4.502, 5.228], [0.193, 8.676, 6.061], [4.898, 6.41, 11.258], [7.538, 4.936, 11.309], [8.716, 1.487, 9.41], [8.68, 6.079, 11.102], [0.713, 6.633, 14.986], [0.971, 5.02, 15.18], [5.27, 0.896, 13.158], [9.178, 7.004, 21.937], [3.869, 5.365, 19.798], [7.428, 9.756, 23.711], [5.681, 8.468, 23.331], [7.029, 8.042, 16.201], [2.183, 4.484, 21.748], [3.927, 10.475, 20.039], [3.932, 2.074, 23.77], [5.868, 5.66, 17.797], [1.669, 0.058, 17.873], [3.693, 5.368, 16.41], [9.185, 3.225, 23.335], [0.43, 0.64, 22.237], [5.686, 4.476, 21.751], [0.434, 2.074, 23.764], [3.67, 3.003, 15.573], [7.679, 2.111, 16.164], [9.245, 0.498, 17.999], [9.179, 8.468, 23.33], [9.177, 9.614, 19.545], [3.926, 9.758, 23.705], [7.43, 7.316, 23.758], [2.465, 7.814, 18.722], [9.626, 6.632, 14.504], [0.387, 5.714, 20.085], [9.124, 8.206, 18.028], [7.43, 5.885, 22.231], [0.466, 1.738, 18.378], [7.448, 0.507, 20.058], [1.596, 5.328, 17.882], [5.812, 9.748, 19.63], [0.43, 0.466, 20.103], [0.326, 7.012, 18.34], [3.927, 7.318, 23.757], [3.93, 4.513, 23.703], [1.977, 4.377, 19.605], [2.067, 9.627, 19.568], [0.426, 9.759, 23.702], [3.929, 5.887, 22.231], [7.407, 7.089, 18.371], [7.478, 5.792, 20.052], [7.434, 2.072, 23.772], [3.931, 0.64, 22.243], [0.432, 4.515, 23.699], [2.057, 3.766, 16.357], [5.684, 9.726, 21.753], [2.181, 7.006, 21.933], [5.685, 3.222, 23.338], [2.183, 1.754, 21.949], [9.284, 3.034, 18.008], [5.68, 7.0, 21.941], [0.341, 8.454, 19.817], [2.178, 9.73, 21.747], [9.183, 4.479, 21.748], [2.183, 3.226, 23.333], [5.683, 1.751, 21.956], [3.966, 6.813, 17.847], [0.61, 2.211, 16.235], [9.181, 1.754, 21.951], [7.432, 0.637, 22.244], [6.177, 0.156, 17.84], [2.284, 2.89, 18.248], [9.078, 5.721, 17.994], [2.179, 8.47, 23.327], [5.395, 8.056, 18.589], [5.252, 4.011, 16.336], [0.429, 5.889, 22.226], [7.435, 4.512, 23.706], [9.174, 9.729, 21.751], [7.507, 1.832, 18.21], [9.156, 4.329, 19.581], [0.431, 7.319, 23.753], [1.498, 0.862, 12.85], [7.473, 8.483, 19.861], [3.99, 8.175, 16.245], [0.376, 3.144, 19.93], [8.745, 4.466, 15.663], [5.569, 9.546, 16.233], [7.527, 3.163, 19.82], [4.096, 6.598, 14.336], [6.402, 4.822, 15.073], [9.371, 1.171, 15.526], [1.878, 9.596, 15.563], [5.742, 2.957, 17.997], [1.81, 7.411, 14.103], [5.811, 4.386, 19.591], [10.067, 10.188, 12.318], [8.462, 8.273, 14.782], [0.752, 7.463, 16.413], [0.804, 5.572, 11.706]]}, "structure_after_r2SCAN": {"cell_angstrom": [10.5, 10.5, 29.0], "elements": "O O Si O Si O O O O O Si Si O O O O O O O Si O O Si O O O O O Si O O O O Si O Si O Si O O Si O O O Si O O O Si O Si Si Si Si Si O O O O O O O O O Si Si Si Si O Si O Si O O O Hf O O O O O O O Hf Hf O O O O O Hf Hf O O O O O O Hf Hf O O Hf O Hf O O Hf Hf O Hf Hf O O Hf O Hf O O Hf O O O O O O Hf O Hf O O Hf O O O Hf O Hf Hf O O Hf Hf O O O O O Sr In O Sr O In Sr O O In Sr In O O", "tags": "111011001000011111000100110010101011101010011011010000000011000001111111212212121112222111212211112111111221122112221222212122221122111211222112111111111111111111", "positions_angstrom": [[4.943, 0.397, 14.233], [10.205, 4.666, 9.491], [1.332, 0.715, 9.307], [2.556, 7.418, 8.698], [2.361, 1.911, 12.002], [9.109, 1.877, 13.33], [2.048, 0.667, 7.871], [3.734, 3.728, 5.937], [1.274, 9.644, 9.83], [0.396, 8.59, 7.653], [4.088, 7.032, 8.347], [5.14, 9.681, 6.818], [4.251, 5.845, 7.26], [6.506, 1.995, 12.69], [5.268, 10.455, 11.672], [8.065, 4.067, 12.386], [0.145, 7.339, 9.838], [1.952, 3.5, 11.985], [7.866, 5.01, 7.548], [4.957, 4.532, 6.621], [5.914, 10.472, 8.02], [8.261, 10.458, 9.254], [1.022, 4.642, 8.511], [4.654, 8.32, 7.557], [3.931, 2.016, 12.344], [6.491, 8.793, 10.162], [7.579, 8.41, 7.849], [7.849, 2.363, 8.287], [8.007, 2.436, 12.357], [9.134, 9.117, 5.776], [8.47, 1.927, 10.87], [1.551, 3.405, 7.599], [7.122, 4.249, 9.91], [1.189, 8.236, 9.001], [7.343, 9.09, 12.698], [10.138, 5.971, 10.519], [4.914, 7.908, 12.033], [7.139, 3.821, 8.367], [3.41, 5.791, 11.779], [9.204, 5.132, 5.405], [2.105, 4.904, 11.272], [6.347, 9.361, 5.743], [3.873, 10.435, 6.145], [2.213, 4.869, 9.621], [6.085, 9.082, 11.717], [7.524, 7.031, 5.662], [6.1, 5.669, 11.776], [10.348, 1.388, 9.128], [2.306, 0.413, 6.287], [2.17, 1.514, 10.397], [7.704, 5.474, 5.999], [7.001, 9.549, 8.843], [0.225, 5.644, 5.793], [2.143, 3.384, 6.057], [7.676, 8.526, 6.223], [5.615, 3.677, 7.838], [6.231, 4.824, 5.593], [2.024, 1.841, 5.554], [4.843, 6.601, 9.682], [9.368, 10.246, 14.815], [0.423, 7.21, 5.337], [0.58, 5.734, 7.386], [1.295, 9.807, 5.621], [1.266, 4.502, 5.228], [0.193, 8.676, 6.061], [4.819, 6.463, 11.281], [7.476, 5.046, 11.257], [8.738, 1.487, 9.355], [8.618, 6.169, 10.99], [0.112, 7.344, 14.641], [0.728, 5.833, 14.718], [5.16, 1.104, 12.829], [8.581, 7.794, 21.592], [3.279, 6.156, 19.481], [6.831, 10.546, 23.365], [5.084, 9.258, 22.986], [6.41, 8.553, 16.04], [1.586, 5.274, 21.402], [3.338, 11.252, 19.697], [3.335, 2.864, 23.424], [5.248, 6.365, 17.504], [1.111, 0.872, 17.562], [3.177, 6.078, 16.02], [8.588, 4.015, 22.99], [-0.167, 1.43, 21.891], [5.089, 5.266, 21.405], [-0.163, 2.864, 23.419], [3.15, 3.673, 15.265], [7.149, 2.699, 15.844], [8.701, 1.216, 17.655], [8.582, 9.258, 22.984], [8.586, 10.349, 19.212], [3.329, 10.548, 23.36], [6.833, 8.106, 23.412], [1.861, 8.623, 18.361], [9.022, 7.135, 14.322], [-0.189, 6.488, 19.723], [8.561, 8.944, 17.67], [6.833, 6.675, 21.886], [-0.1, 2.539, 18.077], [6.858, 1.248, 19.698], [1.178, 6.149, 17.558], [5.204, 10.466, 19.304], [-0.166, 1.244, 19.762], [-0.229, 7.78, 18.02], [3.33, 8.108, 23.412], [3.333, 5.303, 23.357], [1.399, 5.156, 19.289], [1.481, 10.41, 19.246], [-0.171, 10.549, 23.356], [3.332, 6.677, 21.886], [6.832, 7.791, 18.04], [6.889, 6.52, 19.724], [6.837, 2.862, 23.426], [3.334, 1.43, 21.898], [-0.165, 5.305, 23.353], [1.566, 4.484, 16.019], [5.087, 10.516, 21.407], [1.584, 7.796, 21.588], [5.088, 4.012, 22.992], [1.586, 2.544, 21.603], [8.67, 3.755, 17.711], [5.083, 7.79, 21.595], [-0.247, 9.225, 19.488], [1.581, 10.52, 21.402], [8.586, 5.269, 21.402], [1.586, 4.016, 22.988], [5.086, 2.541, 21.61], [3.305, 7.454, 17.545], [0.017, 3.036, 15.939], [8.584, 2.545, 21.606], [6.835, 1.427, 21.899], [5.583, 0.853, 17.515], [1.722, 3.67, 17.944], [8.517, 6.45, 17.667], [1.582, 9.26, 22.981], [4.73, 8.796, 18.243], [4.737, 4.74, 16.003], [-0.168, 6.679, 21.88], [6.838, 5.302, 23.36], [8.577, 10.52, 21.405], [6.893, 2.541, 17.892], [8.547, 5.078, 19.261], [-0.166, 8.109, 23.408], [1.517, 0.936, 12.922], [6.874, 9.216, 19.49], [3.316, 8.822, 15.9], [-0.208, 3.93, 19.606], [8.283, 4.951, 15.358], [4.972, 10.048, 16.071], [6.928, 3.898, 19.502], [3.148, 7.352, 13.969], [6.007, 5.382, 14.791], [8.85, 1.651, 15.424], [1.375, 10.347, 15.373], [5.173, 3.664, 17.66], [0.909, 8.305, 13.589], [5.218, 5.108, 19.273], [10.048, 10.13, 12.421], [7.918, 8.801, 14.75], [0.264, 8.125, 16.067], [0.748, 5.708, 11.67]]}, "run_times": ["melt and quench of 2 cells with the learned potential PET-MAD, 64 runs (162 atoms): 3,182 to 5,678 s each on 4 vCPUs (AMD EPYC, Intel Xeon).", "r²SCAN relaxation, 128 runs (162 atoms): 132 to 921 s each on 16 vCPUs (AMD EPYC, Intel Xeon).", "HSE06 single point, 4 runs (162 atoms): 503 to 770 s each on 16 vCPUs (AMD EPYC)."]}